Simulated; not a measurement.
{"formula": "Lu2WO6", "space_group": "P2_12_12_1", "property": "point defect", "of": {"defect": "interstitial O"}, "method": {"name": "HSE06 supercell at one k-point, with the atoms held where r²SCAN left them after a search in PBEsol, and corrected for its size", "program": "VASP 6.6.1, with our DFT code for the band gap and the permittivities, and pydefect 0.10.1 for the correction"}, "notes": ["Charges from +2 to −2 were calculated, in a supercell of 72 atoms whose images lie 10.3 Å apart. There, at one mean-value k-point, away from Γ, VASP relaxed 18 defect structures with PBEsol, and then, with r²SCAN, the best at each charge that the defect held. A relaxation stops, often at its first step in the second functional, once it is predicted to gain under 4 meV more in the first or 8 meV in the second, and that gain is counted. One that runs out of steps may have up to 50 meV left. The size correction (after Kumagai and Oba) uses a static permittivity of 17.1 to 19.3 by axis.", "Each charge's spin was chosen at a k-point that splits degenerate levels, and in PBEsol unless another came close there, so a higher one may be the true one. Only its likeliest places were calculated, so a lower one may have been missed. Only the nearest neighbours are listed, so longer bonds may be left out.", "The remaining notes are on the crystal's structure and ground state.", "In a wide-gap oxide of Ti, V, Nb, Ta, Mo or W, the gap in r²SCAN is typically 0 to 15% below the measured edge of absorption, by our tests.", "With spin–orbit coupling a gap in r²SCAN is usually too narrow, so it needn't be nearer the real one than the gap without."], "caution": "Some of these results are doubtful; see the notes after them.", "structure": {"cell": {"a": 5.135, "b": 8.94, "c": 9.753}, "sites": [["Lu", "4a", 0.0147, 0.1038, 0.4674], ["Lu", "4a", 0.04, 0.2194, 0.8736], ["W", "4a", 0.0376, 0.4948, 0.3448], ["O", "4a", 0.09, 0.8421, 0.032], ["O", "4a", 0.1778, 0.6381, 0.8182], ["O", "4a", 0.1776, 0.9543, 0.302], ["O", "4a", 0.1975, 0.6412, 0.2345], ["O", "4a", 0.2345, 0.1155, 0.0699], ["O", "4a", 0.2468, 0.5896, 0.4955]], "relaxed_in": "r²SCAN", "starting_structure": "a calculated one from the Alexandria database"}, "values": {"host_band_gap_eV": 4.97, "stable_charges": [2, 1, 0, -2], "transition_levels": [{"charges": "+2/+1", "above_valence_band_eV": 1.45, "below_conduction_band_eV": 3.52}, {"charges": "+1/0", "above_valence_band_eV": 1.52, "below_conduction_band_eV": 3.45}, {"charges": "0/-2", "above_valence_band_eV": 2.75, "below_conduction_band_eV": 2.21}]}, "ground_state": {"method": "r²SCAN", "program": "our DFT code", "energy_above_hull_meV_per_atom": 25, "magnetic_order": "none"}, "notes_on_the_results": {"notes": ["VASP then ran HSE06 on five of the defect's structures and on the perfect cell, with the atoms held. Those are the states that were stable in r²SCAN or might become so, and the hybrid hasn't tested any other charge. The valence-band top is the perfect cell's highest level, moved by r²SCAN's step from its k-point to the true top, and the gap of 5.0 eV is HSE06's by our DFT code. These values leave out spin–orbit coupling, which narrows the ground state's gap by 0.15 eV.", "As the Fermi level rises through the gap, the defect's charge goes from +2 to +1, then 0, then −2. (+2/+1) lies 1.45 eV above the valence-band top and 3.52 eV below the conduction-band bottom. (+1/0) lies 1.52 eV above the valence-band top and 3.45 eV below the conduction-band bottom. (0/−2) lies 2.75 eV above the valence-band top and 2.21 eV below the conduction-band bottom. It takes more than one electron at once (negative U), and there the charge −1 lies 0.31 eV higher.", "Counting from the valence-band top, the study from r²SCAN's energies, in the same gap, has (+2/+1) at 1.24 eV; (+1/0) at 1.54 eV; (0/−2) at 2.64 eV.", "At a charge of −2, it has 1 W at 1.91 Å, 2 Lu at 2.26 to 2.50 Å and 1 O at 2.31 Å, and one O atom has moved 1.1 Å away from it. At a charge of 0, it has 1 O at 1.48 Å. At a charge of +1, with one unpaired electron and 63% of the atoms' spin on one O, it has 1 O at 1.40 Å. At a charge of +2, it has 2 O at 1.48 Å.", "At a charge of +1, HSE06 leaves a force of 2.3 eV/Å, net of any in the perfect cell, on an atom, so that state might gain up to some tenths of an eV by relaxing.", "The charge +1 is stable by only 0.04 eV, which is within this method's error, so it may not be stable at all. In such a compound of W, HSE06's gap may be too wide as well as too narrow, and the levels' depths err with it.", "The remaining notes are on the crystal's structure and ground state.", "The crystal lies 25 meV per atom above another structure of this formula, a measured one (COD 7712111) in space group P2/c.", "The ground state's band edges weren't searched for again with spin–orbit coupling, so its gap with that may be too wide."], "on_the_method": {"known_error": "This sort of defect wasn't checked systematically, but donors' levels deeper than 0.1 eV were 0.3 eV from measured ones on average, and anion vacancies' 0.5 eV."}}, "run_times": {"this_property": ["Our DFT code, r²SCAN single point (36 atoms, 24 k-points): 34 s on 4 vCPUs (AMD EPYC).", "Our DFT code, HSE06 single point with band energies (36 atoms, 18 k-points, bands at 3 k-points): 5.7 min on 16 vCPUs (AMD EPYC).", "Our DFT code, r²SCAN single point with band energies (36 atoms, 54 k-points, bands at 4 k-points): 16 s on 16 vCPUs (AMD EPYC).", "Our DFT code, r²SCAN DFPT Γ-point phonons, permittivity and Born charges with their ground state (36 atoms, 24 k-points, further k-points of its own for the field's response): 3.0 min on 16 vCPUs (AMD EPYC).", "pydefect, finite-size charge corrections, 21 runs: 2 to 3 s each on 4 vCPUs (AMD EPYC), summing to 46 s.", "Its runs, timed or not, include those on the perfect crystal, and the semilocal search for the defect's structures."]}}